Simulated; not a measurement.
{"material": "amorphous Ta₇₆Nb₂₄ oxide", "nominal_atomic_percent": {"Nb": 6.86, "O": 71.43, "Ta": 21.71}, "how_its_cells_were_made": "The learned potential PET-MAD-S 1.6 cooled 6 melts of about 98 atoms (starting temperature 3900 to 4300 K) at 86 to 95 K/ps, with its pressure corrected to DFT's, to 45% of their starting temperature, and then to 300 K in a few ps. VASP, in r²SCAN+rVV10 without spin, then relaxed each glass's atoms and volume at 0 K. Springs kept the hot anions from pairing. So fast a quench leaves more disorder than a real glass has, and the composition may really crystallise or unmix.", "cells": 6, "density": {"method": "The volume that VASP's r²SCAN+rVV10 gave after the learned potential's quench.", "known_error": "It was 4% from the measured density (root mean square) in 45 oxide glasses and dense films.", "g_per_cm3": 6.64}, "thermal_conductivity": {"method": "Calculated by the harmonic theory of Allen and Feldman, in r²SCAN+rVV10 without spin, by our plane-wave PAW DFT code. That relaxed each cell's atoms again at its volume, to 0.003 eV/Å, and found its force constants by perturbation theory, at 500 eV and Γ. They were interpolated to 4×4×4 wavevectors, with the long-ranged forces of the Born charges. A mode's diffusivity sums its couplings to the others by the heat flux, and we gave that sum's delta function a Gaussian's standard deviation of 1.1 meV, which is four spacings of the lower half of the modes. The modes have Bose–Einstein statistics, and the structure is frozen at every temperature. Anharmonicity, the long free paths of sound waves, any electrons' heat and a film's interfaces are left out.", "known_error": "It usually reads low, and it failed its check on films. For about 55 bulk oxide glasses at room temperature, it gave a median 0.8 of the measured value, and 0.65 to 1.1 for eight in ten. About a quarter of those were measured as diffusivities, which we multiplied by our own heat capacities. For 19 oxide and nitride films the median was 0.8 too, but that range was 0.5 to 1.6, and it predicted the changes between one laboratory's films no better than assuming none. In–Zn and In–Ga–Zn oxides read 0.45 to 0.75, and no oxide of Hf or Zr could be checked. Other temperatures are nearly unchecked, and the cold values can be much lower still, as Si₃N₄'s was at 100 K.", "numerical_tests": "In tests on three to fourteen oxide cells each, other k-points, a higher cutoff or HSE06 moved the value at 300 K by under 2%. Twice the atoms moved Al₂O₃'s by 2%, and SiO₂'s by −1 ± 8%. VASP's force constants, with our own sum, agreed within 3% in two cells.", "cautions": ["Some of these results are doubtful; see the notes after them."], "at_300_k_w_per_m_k": 0.691, "its_standard_error_over_the_cells": 0.02, "by_cell_at_300_k_w_per_m_k": {"1": 0.71, "2": 0.659, "3": 0.678, "4": 0.757, "5": 0.707, "6": 0.633}, "thermal_diffusivity_at_300_k_mm2_per_s": 0.322, "by_temperature_w_per_m_k": {"100 K": 0.369, "150 K": 0.495, "200 K": 0.582, "250 K": 0.645, "300 K": 0.691, "400 K": 0.752, "500 K": 0.788, "600 K": 0.81}, "notes_on_the_results": {"cautions": ["In cell 2, some interpolated modes away from Γ are imaginary, and are left out."]}}, "minimum_thermal_conductivity": {"method": "Cahill and Pohl's formula, for comparison, with the speeds of sound from Voigt's averages of VASP's r²SCAN+rVV10 elastic constants. For those a learned potential proposed how the ions follow a strain.", "known_error": "For about 75 oxides and nitrides, the value at 300 K was a median 1.0 times the measured one, and 0.7 to 1.6 for eight in ten. Such cells' Young's moduli average about a fifth under the measured ones, so the speeds are probably a tenth low.", "longitudinal_and_transverse_speeds_km_per_s": [4.14, 2.32], "at_300_k_w_per_m_k": 0.77, "at_high_temperature_w_per_m_k": 0.83}, "thermodynamics": {"method": "Our harmonic sums over the same r²SCAN+rVV10 modes of our DFT code, at constant volume.", "known_error": "They weren't checked against measurements. They leave out anharmonicity, expansion, the glass transition and the configurational entropy.", "heat_capacity_j_per_g_k": {"100 K": 0.14, "150 K": 0.206, "200 K": 0.256, "250 K": 0.294, "300 K": 0.323, "400 K": 0.361, "500 K": 0.384, "600 K": 0.398}, "vibrational_entropy_at_300_k_j_per_k_and_mole_of_atoms": 20.3, "zero_point_energy_mev_per_atom": 71.4}, "vibrations": {"method": "Our sums over the same harmonic r²SCAN+rVV10 modes and Allen–Feldman diffusivities of our DFT code, with the cells pooled. A participation ratio is 1 where all atoms share a mode's energy equally.", "known_error": "They weren't checked against measurements. In four cells of various glasses, VASP's wavenumbers agreed within about 5 cm⁻¹ (root mean square). So small a cell describes the lowest band poorly, and overstates a localised mode's participation ratio.", "columns": ["per cent of the modes", "their mean diffusivity in mm²/s", "per cent of the conductivity at 300 K", "their mean participation ratio at Γ", "per cent of the infrared intensity at Γ, by the Born charges of every cell"], "by_wavenumber_per_cm": {"0 to 100": [10.7, 0.536, 23.8, 0.27, 0.9], "100 to 200": [17.7, 0.357, 25.4, 0.38, 5.6], "200 to 300": [17.1, 0.327, 20.8, 0.42, 13.8], "300 to 400": [14.3, 0.277, 13.3, 0.37, 11.3], "400 to 500": [12.0, 0.175, 6.1, 0.25, 10.2], "500 to 600": [6.7, 0.172, 2.8, 0.15, 16.5], "600 to 700": [8.8, 0.23, 4.0, 0.21, 28.2], "700 to 800": [3.4, 0.16, 0.9, 0.16, 8.1], "800 to 900": [3.8, 0.371, 1.7, 0.23, 2.9], "900 to 1000": [4.7, 0.25, 1.1, 0.17, 2.4], "1000 to 1100": [0.8, 0.068, 0.0, 0.09, 0.1]}}, "dielectric_response": {"method": "Perturbation theory in r²SCAN+rVV10 by our DFT code, on a shifted 2×2×2 mesh, with the ions' part from the harmonic modes at Γ. One soft mode can dominate that part in a cell, so these are medians over every cell.", "known_error": "These weren't themselves checked against measurements. In 356 oxide cells both constants were a median 2% above those of a method in VASP, whose static constant erred by about 25% against measured oxides. That one was 1.6 to 1.8 times too high for five of nine films with much La or Zr, and only 0.4 to 0.6 of the four highest measured constants, those of Nb₂O₅, SrTa₂O₆, LaLuO₃ and a bismuth borate.", "electronic_dielectric_constant": 4.35, "static_dielectric_constant": 22.4, "mean_born_charges_e": {"Nb": 6.33, "O": -2.57, "Ta": 6.43}}, "run_times": ["r²SCAN+rVV10 relaxation, perturbation theory with a field and Allen–Feldman sums in our DFT code, 6 runs (98 atoms): 419 to 635 s each on 16 vCPUs (AMD EPYC, Intel Xeon)."]}